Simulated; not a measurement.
{"formula": "C15H14BrNO4", "space_group": "P1", "property": "Bader charges", "method": {"name": "r²SCAN+rVV10, with Bader's analysis of the density", "program": "our DFT code", "known_error": "In our tests on over 100 crystals, our DFT code's and VASP's mean charges of an element differed by 0.01 e in the median, and by about 0.3 e at most, in perchlorates, where our DFT code's match a calculation with all the electrons."}, "notes": ["Sites are numbered by element in the order of the structure's list, and are given only where an element's atoms differ by 0.05 e or more.", "A Bader charge is not an oxidation state: in a salt it's usually smaller, and in an alloy it also counts how the atoms share the space.", "Our own script averages the atoms' charges, and gives any maximum of the density on a bond between two like atoms of a non-metal or metalloid to those atoms.", "The remaining notes are on the crystal's structure and ground state.", "In a crystal of molecules, the gap in r²SCAN+rVV10 was typically 35 to 45% narrower than by G₀W₀ in our tests."], "values": {"mean_charges_e": {"C": 0.35, "H": 0.07, "O": -1.2, "N": -1.27, "Br": -0.14}, "charges_of_unlike_sites_e": {"C1": 0.39, "C2": 0.43, "C3": 0.34, "C4": -0.04, "C5": 0.0, "C6": 1.61, "C7": 0.05, "C8": -0.02, "C9": -0.03, "C10": -0.01, "C11": -0.03, "C12": 0.44, "C13": -0.04, "C14": 2.12, "C15": -0.02, "H1": 0.05, "H2": 0.06, "H3": 0.09, "H4": 0.11, "H5": 0.06, "H6": 0.07, "H7": 0.09, "H8": 0.04, "H9": 0.07, "H10": 0.05, "H11": 0.1, "H12": 0.05, "H13": 0.11, "H14": 0.07, "O1": -1.11, "O2": -1.24, "O3": -1.26, "O4": -1.18}, "mean_basin_volumes_Å3": {"C": 8.3, "H": 6.4, "O": 16.3, "N": 11.5, "Br": 33.1}}, "structure": {"cell": {"a": 6.172, "b": 7.47, "c": 8.001, "alpha": 93.6, "beta": 107.5, "gamma": 108.41}, "sites": [["C", "1a", 0, 0, 0], ["C", "1a", 0.0008, 0.1768, 0.9111], ["C", "1a", 0.1517, 0.1911, 0.3044], ["C", "1a", 0.179, 0.358, 0.0458], ["C", "1a", 0.2537, 0.0032, 0.0079], ["C", "1a", 0.2595, 0.0571, 0.8303], ["C", "1a", 0.3211, 0.3024, 0.2128], ["C", "1a", 0.445, 0.1706, 0.1574], ["C", "1a", 0.4919, 0.6335, 0.6378], ["C", "1a", 0.5608, 0.7748, 0.5392], ["C", "1a", 0.6091, 0.5017, 0.6713], ["C", "1a", 0.7494, 0.7825, 0.4772], ["C", "1a", 0.7999, 0.5128, 0.6089], ["C", "1a", 0.8125, 0.8805, 0.2168], ["C", "1a", 0.8722, 0.6545, 0.5122], ["H", "1a", 0.059, 0.2775, 0.3486], ["H", "1a", 0.2527, 0.1466, 0.4215], ["H", "1a", 0.2839, 0.8682, 0.0216], ["H", "1a", 0.3015, 0.4482, 0.9864], ["H", "1a", 0.3485, 0.6293, 0.691], ["H", "1a", 0.456, 0.4303, 0.3034], ["H", "1a", 0.4729, 0.8797, 0.5142], ["H", "1a", 0.5244, 0.1134, 0.2734], ["H", "1a", 0.5531, 0.3912, 0.7466], ["H", "1a", 0.5933, 0.2511, 0.1137], ["H", "1a", 0.8213, 0.1818, 0.8455], ["H", "1a", 0.8931, 0.4108, 0.6348], ["H", "1a", 0.8553, 0.871, 0.9172], ["H", "1a", 1.0203, 0.6657, 0.4626], ["O", "1a", 0.1044, 0.1528, 0.774], ["O", "1a", 0.3822, 0.0315, 0.7458], ["O", "1a", 0.6697, 0.7305, 0.1211], ["O", "1a", 0.8286, 0.9309, 0.389], ["N", "1a", 0.9734, 0.0224, 0.1731], ["Br", "1a", 0.0057, 0.5208, 0.102]], "relaxed_in": "r²SCAN+rVV10", "starting_structure": "a measured one from the Crystallography Open Database"}, "ground_state": {"method": "r²SCAN+rVV10", "program": "our DFT code", "energy_above_hull_meV_per_atom": 239, "magnetic_order": "none"}, "run_times": {"this_property": ["Our DFT code, r²SCAN+rVV10 single point with Bader charges (35 atoms, 120 k-points): 47 s on 16 vCPUs (Intel Xeon)."]}}